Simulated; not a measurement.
{"formula": "InGa3N4", "space_group": "P-43m", "property": "point defect", "of": {"defect": "interstitial H"}, "method": {"name": "r²SCAN supercell at one k-point, searched from several starting structures in PBEsol, corrected for its size, and set against HSE06's band edges", "program": "VASP 6.6.1, with our DFT code for the band edges and the permittivity, and pydefect 0.10.1 for the correction", "known_error": "Hydrogen's levels were 0.07 eV from measured ones on average in eight semiconductors; formation energies were 0.5 eV off for Schottky and Frenkel pairs, nearly all in halides, and a like calculation of neutral oxygen vacancies was 0.8 eV off."}, "notes": ["Charges from +1 to −1 were calculated, in a supercell of 72 atoms whose images lie 10.3 Å apart. There, at one mean-value k-point, away from Γ, VASP relaxed ten defect structures with PBEsol, and then, with r²SCAN, the best at each charge that the defect held. A relaxation stops, often at its first step in the second functional, once it is predicted to gain under 4 meV more in the first or 8 meV in the second, and that gain is counted. One that runs out of steps may have up to 50 meV left. The size correction (after Kumagai and Oba) uses a static permittivity of 11.0.", "Only its likeliest places were calculated, so a lower one may have been missed. Only the nearest neighbours are listed, so longer bonds may be left out.", "The remaining notes are on the crystal's structure and ground state.", "The gap in r²SCAN is typically 20 to 30% too narrow, by our tests."], "caution": "Some of these results are doubtful; see the notes after them.", "values": {"host_band_gap_eV": 2.14, "stable_charges": [1, 0], "transition_levels": [{"charges": "+1/0", "above_valence_band_eV": 2.13, "below_conduction_band_eV": 0.02, "kind": "shallow donor"}], "formation_energy_with_fermi_level_at_valence_band_top_eV": {"+1": -0.3, "0": 1.83}, "formation_energy_with_fermi_level_in_mid_gap_eV": 0.77, "growth_for_these_energies": {"favours_the_defect": "most", "chemical_potentials_from_elements_at_0_K_eV": {"H": -0.71}, "in_equilibrium_with": ["H₂ gas at 1000 K and 1 bar"]}}, "structure": {"cell": {"a": 4.623}, "sites": [["In", "1a", 0, 0, 0], ["Ga", "3c", 0, 0.5, 0.5], ["N", "4e", 0.2645, 0.2645, 0.2645]], "relaxed_in": "r²SCAN", "starting_structure": "a calculated one from the Alexandria database"}, "ground_state": {"method": "r²SCAN", "program": "our DFT code", "energy_above_hull_meV_per_atom": 55, "magnetic_order": "none"}, "notes_on_the_results": {"notes": ["Aligned by the mean electrostatic potential, HSE06's valence-band top lies 0.53 eV below r²SCAN's, and its conduction-band bottom 0.24 eV above r²SCAN's, whose gap is 1.37 eV with the supercell's settings. Unless it is said below, a deep level stays put while those edges move, so its depth changes by that edge's shift.", "The level (+1/0) is shallow: no deeper state of its electron was found by a search that began in PBEsol, and a hydrogen-like model with a calculated band mass of 0.14 free-electron masses binds it by roughly 0.016 eV.", "At a charge of +1, it has 1 N at 1.04 Å.", "With the Fermi level at the valence-band top, the formation energy is 5.08 eV at a charge of −1. By these runs that charge is never stable, and in a larger cell the defect may not keep it.", "H₂ is taken as no richer than at 1000 K and 1 bar, and all else is at 0 K. With the Fermi level less than 0.30 eV above the valence-band top its energy is below zero, so it would form until it had pushed the Fermi level back."]}, "run_times": {"this_property": ["Our DFT code, r²SCAN single point (8 atoms, 5×5×5 k-mesh): 5 s on 4 vCPUs (Intel Xeon Platinum 8375C).", "Our DFT code, HSE06 single point (8 atoms, 128 k-points): 11 s on 16 vCPUs (AMD EPYC).", "Our DFT code, r²SCAN single point with band energies (8 atoms, 256 k-points, bands at 4 k-points): 3 s on 4 vCPUs (Intel Xeon 6975P-C).", "Our DFT code, r²SCAN DFPT Γ-point phonons, permittivity and Born charges with their ground state (8 atoms, 256 k-points, further k-points of its own for the field's response): 55 s on 4 vCPUs (Intel Xeon 6975P-C).", "pydefect, finite-size charge corrections, 10 runs: 2 s each on 4 vCPUs (AMD EPYC), summing to 20 s.", "Its runs, timed or not, include those on the perfect crystal, and any on an element, but not those behind its hull of competing phases."]}}